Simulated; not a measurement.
{"formula": "Ba2ScO3F", "space_group": "I4mm", "property": "band gap under pressure", "method": {"name": "r²SCAN, from cells of slightly less and more volume with the shape and atoms relaxed, at 0 K", "program": "dft", "known_error": "In our tests of r²SCAN on nine mostly stiff crystals without moments, the gap's dE/d ln V was on average 1.0 eV from the measured one and its dE/dP 7 meV per GPa, though a soft crystal's error per GPa can be many times that."}, "notes": ["The remaining notes are on the crystal's structure and ground state.", "The gap in r²SCAN is typically 20 to 30% too narrow, by our tests."], "caution": "Some of these results are doubtful; see the notes after them.", "values": {"gap_slope_with_pressure_meV_per_GPa": -9.8, "gap_slope_with_log_volume_eV": 0.93, "least_direct_gap_slope_with_log_volume_eV": 1.54, "hydrostatic_bulk_modulus_GPa": 94.4}, "structure": {"cell": {"a": 4.148, "c": 13.523}, "sites": [["Ba", "2a", 0, 0, 0], ["Ba", "2a", 0, 0, 0.275], ["Sc", "2a", 0, 0, 0.6258], ["O", "2a", 0, 0, 0.4764], ["O", "4b", 0, 0.5, 0.1447], ["F", "2a", 0, 0, 0.8036]], "relaxed_in": "r²SCAN", "starting_structure": "a calculated one from the Materials Project"}, "ground_state": {"method": "r²SCAN", "program": "dft", "energy_above_hull_meV_per_atom": 0, "band_gap_eV": 4.01, "magnetic_order": "none"}, "notes_on_the_results": {"notes": ["With 2% less and more volume (steps of 0.02 in ln V), and the shape and atoms relaxed, the pressure changes by +1.99 and −1.78 GPa, which is a bulk modulus of 94.4 GPa. Each 1% of volume changes a by 0.30% and c by 0.40%.", "The r²SCAN gap changes by −16 meV when squeezed and by +21 meV when stretched, so dE/d ln V is 0.93 eV and dE/dP is −9.8 meV per GPa.", "The least direct gap changes by −30 meV when squeezed and by +32 meV when stretched, so its dE/d ln V is 1.54 eV and its dE/dP is −16.3 meV per GPa.", "A slope of under 1 eV in the volume is within the method's error, so even its sign is unsure."]}, "run_times": {"this_property": ["r²SCAN relaxation in a fixed cell, 7 runs (7 atoms, 400 k-points): from 14 s (2 steps) to 30 s (5 steps) on 4 vCPUs (AMD EPYC), summing to 2.8 min.", "r²SCAN single point with band energies, 3 runs (7 atoms, 72 k-points, bands at 39 k-points): 10 s each on 4 vCPUs (AMD EPYC), summing to 30 s.", "Together these used 13 vCPU-minutes."]}}